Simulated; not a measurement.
{"formula": "LaAg6Si2", "space_group": "P4/mmm", "property": "relaxed structure and formation energy", "method": {"name": "r²SCAN", "program": "dft", "known_error": "On alloys and other crystals with few anions or none in our tests, it missed measured formation enthalpies by 0.05 eV per atom and volumes by 1.5% on average. Its competing phases and elements may have used any of our builds. Put on one zero, their energies agreed within 0.13 meV per atom in nine of ten, but about one magnetic run in fifty ended in another state."}, "notes": ["A learned potential took the relaxation's first steps, and DFT finished it. No distortion of lower symmetry was looked for, except any that an order of spins or orbitals brings, so the crystal may be unstable against one.", "The hull is built from a list of measured and predicted phases of these elements, in the same method. Most of those were relaxed by a learned potential and then loosely by DFT, which in a few left the potential's cell as it was.", "In our tests the cohesive energies of 22 transition metals missed by 0.4 eV per atom on average, and a compound carries its elements' errors in proportion.", "The states at the Fermi level are averaged over about 0.1 eV.", "A label such as Ag1 counts that element's sites, in the structure's order.", "The formation energy is relative to double hcp La, fcc Ag and diamond Si.", "Our list of phases has no other structure of this formula, so none was compared."], "structure": {"cell": {"a": 4.302, "c": 9.114}, "sites": [["La", "1a", 0, 0, 0], ["Ag", "1b", 0, 0, 0.5], ["Ag", "1d", 0.5, 0.5, 0.5], ["Ag", "4i", 0, 0.5, 0.288], ["Si", "2h", 0.5, 0.5, 0.1289]], "relaxed_in": "r²SCAN", "before_relaxation": {"source": "a calculated one from the Alexandria database", "space_group": "P4/mmm", "cell": {"a": 4.336, "c": 9.173}, "sites": [["La", "1a", 0, 0, 0], ["Ag", "1b", 0, 0, 0.5], ["Ag", "1d", 0.5, 0.5, 0.5], ["Ag", "4i", 0, 0.5, 0.2847], ["Si", "2h", 0.5, 0.5, 0.1277]]}}, "values": {"formation_energy_eV_per_atom": -0.232, "energy_above_hull_meV_per_atom": 41, "cohesive_energy_eV_per_atom": 3.62, "band_gap_eV": 0.0, "states_at_fermi_level_per_eV_per_atom": 0.33, "unenhanced_sommerfeld_coefficient_mJ_per_K2_per_mol_of_atoms": 0.79, "density_g_per_cm3": 8.29, "volume_Å3_per_atom": 18.74, "magnetic_order": "none", "dimensions_of_bonding": 3, "is_polar": false, "nearest_neighbours_Å": {"Si–Si": 2.35, "Ag–Si": 2.59, "Ag–Ag": 2.89, "La–Si": 3.26}, "neighbours": {"La": "8 Si at 3.26 Å and 8 Ag at 3.39 Å", "Ag1": "12 Ag (8 at 2.89 and 4 at 3.04 Å) [cuboctahedron]", "Ag2": "12 Ag (8 at 2.89 and 4 at 3.04 Å)", "Ag3": "2 Si at 2.59 Å (112° apart), 8 Ag (4 at 2.89 and 4 at 3.04 Å) and 2 La at 3.39 Å", "Si": "1 Si at 2.35 Å, 4 Ag at 2.59 Å and 4 La at 3.26 Å"}, "lowest_mixture_of_other_formulas": [{"formula": "LaAg2Si2", "space_group": "I4/mmm", "share_of_atoms": 0.556, "formation_energy_eV_per_atom": -0.491, "structure_is_from": "the Materials Project"}, {"formula": "Ag", "share_of_atoms": 0.444}], "energy_above_that_mixture_meV_per_atom": 41}, "notes_on_the_results": {"notes": ["No lower state came from starting with parallel spins."]}, "run_times": {"relaxation_and_ground_state": ["The learned potential PET-MAD, first guess at the structure, which DFT may not use (9 atoms): 12 s on 4 vCPUs (AMD EPYC).", "r²SCAN single point, 5 runs (9 atoms): from 8 s (192 k-points, light settings) to 16 s (512 k-points) on 4 vCPUs (AMD EPYC), summing to 60 s.", "r²SCAN relaxation (9 atoms, 216 k-points, 4 steps): 16 s on 4 vCPUs (AMD EPYC).", "r²SCAN relaxation (9 atoms, 512 k-points, 5 steps): 11 s on 16 vCPUs (AMD EPYC).", "r²SCAN single point with band energies (9 atoms, 294 k-points, bands at 144 k-points): 9 s on 16 vCPUs (AMD EPYC).", "Together these used 11 vCPU-minutes."]}}